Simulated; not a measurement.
{"formula": "Ni2TiS3", "space_group": "P2_1/m", "property": "electric field gradients and quadrupole couplings", "method": {"name": "r²SCAN+rVV10", "program": "our DFT code", "known_error": "In our tests on 74 crystals, none a known magnet or with a U, 83 quadrupole couplings lay typically 10% from the measured ones, but small ones can be far off, and in four salts with nearly degenerate d orbitals Fe's Mössbauer splittings were mostly 1.6 to 3 times too large."}, "notes": ["The gradients are for atoms at rest. Vzz is the tensor's principal value of largest size. A coupling is the size of eQVzz/h, for the isotope's tabulated quadrupole moment Q (Stone, IAEA, INDC(NDS)-0833, 2021). A site's number counts its element's sites in the structure's order.", "The gradients are those of the magnetic state, whose order, uneven filling of the orbitals or slight distortion can give a site a gradient or an asymmetry that the structure's symmetry forbids. Where it makes a site's atoms differ, the largest is given. An NQR line leaves out the hyperfine field of that order, which would split it.", "The remaining notes are on the crystal's structure and ground state.", "Without a U, r²SCAN+rVV10 can turn an insulating sulfide or selenide with moments into a metal, as r²SCAN did GaV₄S₈ in our tests, though most such metals had no gap in HSE06 either.", "r²SCAN+rVV10 can give a metal moments that are too large, or that the real one lacks, and can choose the wrong order."], "caution": "Some of these results are doubtful; see the notes after them.", "structure": {"cell": {"a": 6.424, "b": 3.466, "c": 9.177, "beta": 98.41}, "sites": [["Ni", "2e", 0.0734, 0.25, 0.4191], ["Ni", "2e", 0.6062, 0.25, 0.0813], ["Ti", "2e", 0.2197, 0.25, 0.7046], ["S", "2e", 0.556, 0.25, 0.8336], ["S", "2e", 0.7407, 0.25, 0.4924], ["S", "2e", 0.9511, 0.25, 0.1755]], "relaxed_in": "r²SCAN+rVV10", "starting_structure": "a calculated one from the Alexandria database"}, "values": {"sites": {"Ni1": {"Vzz_1e21_V_per_m2": 5.01, "asymmetry": 0.02, "isotope": "61Ni", "quadrupole_coupling_size_MHz": 19.6, "highest_NQR_line_MHz": 9.82}, "Ni2": {"Vzz_1e21_V_per_m2": -3.56, "asymmetry": 0.52, "isotope": "61Ni", "quadrupole_coupling_size_MHz": 14.0, "highest_NQR_line_MHz": 7.29}, "Ti": {"Vzz_1e21_V_per_m2": -2.5, "asymmetry": 0.62, "Vzz_axis": "towards a neighbouring S", "isotope": "49Ti", "quadrupole_coupling_size_MHz": 14.9, "highest_NQR_line_MHz": 3.07}, "S1": {"Vzz_1e21_V_per_m2": -6.42, "asymmetry": 0.85, "isotope": "33S", "quadrupole_coupling_size_MHz": 10.8, "highest_NQR_line_MHz": 6.0}, "S2": {"Vzz_1e21_V_per_m2": -5.77, "asymmetry": 0.53, "isotope": "33S", "quadrupole_coupling_size_MHz": 9.69, "highest_NQR_line_MHz": 5.06}, "S3": {"Vzz_1e21_V_per_m2": 6.03, "asymmetry": 0.2, "isotope": "33S", "quadrupole_coupling_size_MHz": 10.1, "highest_NQR_line_MHz": 5.1}}}, "ground_state": {"method": "r²SCAN+rVV10", "program": "our DFT code", "energy_above_hull_meV_per_atom": 108, "magnetic_order": "antiferromagnetic", "kind_of_order_is_decided_in_this_method": false}, "notes_on_the_results": {"notes": ["The gradient at Ni1 and Ni2 is less sure than the known error says. In our repeats of gradients over 0.3 × 10²¹ V/m² that passed our other checks, our DFT code's and VASP's sizes differed by over a quarter at 17 of 48 sites of Ni and 12 of 44 of Ir, against 4% of all others.", "At Ni1, Ni2, S1, S2 and S3, a coarser mesh of k-points may change the gradient by up to a quarter, or by 0.04 × 10²¹ V/m² where it is small.", "Where the asymmetry is near 1, Vzz's sign and axis say little.", "The remaining notes are on the crystal's structure and ground state.", "The magnetic order is undecided, since the lowest states are too close to rank with confidence."]}, "run_times": {"this_property": ["Our DFT code, r²SCAN+rVV10 single point with electric field gradients, 2 runs (24 atoms, spin-polarised): 75 s (216 k-points) and 2.3 min (480 k-points) on 16 vCPUs (AMD EPYC)."]}}